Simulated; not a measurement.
{"formula": "RbCa2Ta3O10", "space_group": "P4/mmm", "property": "electronic permittivity and Born charges", "method": {"name": "HSE06 perturbation theory, with the ions held, on the structure from r²SCAN", "program": "dft", "known_error": "In our tests of HSE06 on 19 crystals without moments, the electronic permittivity was typically 2% from the measured one, and at worst 35% too low."}, "notes": ["The indices and the reflectance, at normal incidence, hold well below the gap and above the vibrations, and the polarisability is by Clausius and Mossotti's relation. A single permittivity is a mean over directions, and the single index and the reflectance follow from the mean electronic permittivity. The principal indices are listed lowest first, and the birefringence is their spread.", "Tensors have x along a and y in the plane of a and b, and a Born tensor is that of the atom at its site's listed position, with a row for each direction of the field. An element's sites are numbered in the structure's order.", "The values leave out spin–orbit coupling.", "The remaining notes are on the crystal's structure and ground state.", "The gap in r²SCAN is typically 20 to 30% too narrow, by our tests."], "caution": "Some of these results are doubtful; see the notes after them.", "values": {"electronic_permittivity": 3.63, "refractive_index": 1.91, "principal_refractive_indices": [1.858, 1.928, 1.928], "birefringence": 0.071, "reflectance_below_the_gap": 0.097, "electronic_polarisability_Å3_per_formula_unit": 25.7, "electronic_permittivity_tensor": [[3.72, 0, 0], [0, 3.72, 0], [0, 0, 3.45]], "born_charges_e": [{"site": "Rb", "mean": 1.42, "tensor": [[1.24, 0, 0], [0, 1.24, 0], [0, 0, 1.78]]}, {"site": "Ca", "mean": 2.37, "tensor": [[2.52, 0, 0], [0, 2.52, 0], [0, 0, 2.07]]}, {"site": "Ta1", "mean": 7.02, "tensor": [[7.68, 0, 0], [0, 7.68, 0], [0, 0, 5.7]]}, {"site": "Ta2", "mean": 6.07, "tensor": [[6.47, 0, 0], [0, 6.47, 0], [0, 0, 5.25]]}, {"site": "O1", "mean": -2.92, "tensor": [[-5.87, 0, 0], [0, -1.65, 0], [0, 0, -1.24]]}, {"site": "O2", "mean": -1.88, "tensor": [[-1.11, 0, 0], [0, -1.11, 0], [0, 0, -3.4]]}, {"site": "O3", "mean": -2.52, "tensor": [[-1.88, 0, 0], [0, -1.88, 0], [0, 0, -3.8]]}, {"site": "O4", "mean": -2.67, "tensor": [[-4.95, 0, 0], [0, -1.75, 0], [0, 0, -1.31]]}]}, "structure": {"cell": {"a": 3.902, "c": 15.117}, "sites": [["Rb", "1a", 0, 0, 0], ["Ca", "2g", 0, 0, 0.3501], ["Ta", "1d", 0.5, 0.5, 0.5], ["Ta", "2h", 0.5, 0.5, 0.219], ["O", "2e", 0, 0.5, 0.5], ["O", "2h", 0.5, 0.5, 0.1014], ["O", "2h", 0.5, 0.5, 0.371], ["O", "4i", 0, 0.5, 0.2472]], "relaxed_in": "r²SCAN", "starting_structure": "a measured one from the Crystallography Open Database"}, "ground_state": {"method": "r²SCAN", "program": "dft", "energy_above_hull_meV_per_atom": 38, "magnetic_order": "none"}, "notes_on_the_results": {"notes": ["Those differ slightly, which adds to the error of any difference between the runs, and can by itself fail a check.", "The field's first k-mesh was too coarse, so HSE06's response is from a finer one.", "The structure's stability wasn't tested in HSE06. In r²SCAN a vibration at Γ is imaginary, at 79i cm⁻¹."]}, "run_times": {"this_property": ["HSE06 single point (16 atoms, 16 k-points): 10 s on 16 vCPUs (AMD EPYC).", "HSE06 DFPT permittivity and Born charges with their ground state (16 atoms, 16 k-points): 3.7 min on 16 vCPUs (AMD EPYC).", "HSE06 DFPT permittivity and Born charges with their ground state (16 atoms, 36 k-points, further k-points of its own for the field's response): 70 s on 16 vCPUs (AMD EPYC).", "Together these used 81 vCPU-minutes."]}}